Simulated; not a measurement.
{"formula": "YAu2(SO4)4", "space_group": "C2/m", "property": "electronic permittivity and Born charges", "method": {"name": "HSE06 perturbation theory, with the ions held, on the structure from r²SCAN, in its magnetic order", "program": "dft", "known_error": "In our tests of HSE06 on 15 magnetic insulators, beside four in which it gave no value or didn't finish, the electronic permittivity was typically 6% from the measured one, and no crystal's mean error was much over 10%, except in two compounds of Eu, whose values were 20 and 51% too high, but no tested crystal had a moment on a 4d or 5d metal."}, "notes": ["The indices and the reflectance, at normal incidence, hold well below the gap and above the vibrations, and the polarisability is by Clausius and Mossotti's relation. A single permittivity is a mean over directions, and the single index and the reflectance follow from the mean electronic permittivity. The principal indices are listed lowest first, and the birefringence is their spread.", "Tensors have x along a and y in the plane of a and b, and a Born tensor is that of the atom at its site's listed position, with a row for each direction of the field. An element's sites are numbered in the structure's order.", "The structure's stability wasn't tested in HSE06.", "The values leave out spin–orbit coupling.", "The remaining notes are on the crystal's structure and ground state.", "r²SCAN can choose the wrong magnetic order, or give one to a crystal that really has none."], "caution": "Some of these results are doubtful; see the notes after them.", "structure": {"cell": {"a": 8.845, "b": 8.86, "c": 8.578, "beta": 108.41}, "sites": [["Y", "2a", 0, 0, 0], ["Au", "2c", 0, 0, 0.5], ["Au", "2d", 0, 0.5, 0.5], ["S", "8j", 0.1724, 0.2509, 0.7435], ["O", "8j", 0.0238, 0.3496, 0.6801], ["O", "8j", 0.1409, 0.1581, 0.8699], ["O", "8j", 0.1873, 0.1582, 0.605], ["O", "8j", 0.1863, 0.1548, 0.1968]], "relaxed_in": "r²SCAN", "starting_structure": "a guess, made by putting other elements into another crystal's structure, and relaxing or resizing it with learned potentials"}, "values": {"electronic_permittivity": 3.04, "refractive_index": 1.74, "principal_refractive_indices": [1.57, 1.775, 1.869], "birefringence": 0.299, "reflectance_below_the_gap": 0.073, "electronic_polarisability_Å3_per_formula_unit": 30.8, "electronic_permittivity_tensor": [[2.54, 0, 0.22], [0, 3.49, 0], [0.22, 0, 3.07]], "born_charges_e": [{"site": "Y", "mean": 4.98, "tensor": [[4.48, 0, 0.78], [0, 4.85, 0], [-0.66, 0, 5.62]]}, {"site": "Au1", "mean": 2.03, "tensor": [[1.64, 0, 0.72], [0, 3.07, 0], [1.02, 0, 1.4]]}, {"site": "Au2", "mean": 2.31, "tensor": [[0.89, 0, 0.13], [0, 3.41, 0], [-0.06, 0, 2.61]]}, {"site": "S", "mean": 3.99, "tensor": [[3.19, 0.67, 0.29], [-1.59, 4.68, 0.46], [0.93, -0.2, 4.09]]}, {"site": "O1", "mean": -1.4, "tensor": [[-1.0, 0.32, -0.28], [1.18, -1.96, 0.94], [-0.77, 0.89, -1.25]]}, {"site": "O2", "mean": -1.74, "tensor": [[-1.29, -0.59, 0.46], [-0.4, -1.86, 0.78], [0.56, 0.92, -2.07]]}, {"site": "O3", "mean": -1.44, "tensor": [[-0.84, -0.25, -0.15], [0.27, -1.98, -1.25], [0.03, -0.67, -1.51]]}, {"site": "O4", "mean": -1.73, "tensor": [[-1.82, -0.92, -0.72], [-0.53, -1.71, -0.58], [-0.81, -0.69, -1.67]]}]}, "ground_state": {"method": "r²SCAN", "program": "dft", "energy_above_hull_meV_per_atom": 16, "magnetic_order": "ferromagnetic", "kind_of_order_is_decided_in_this_method": false}, "notes_on_the_results": {"notes": ["Where the gap without exact exchange is narrow or closed, as it is here, HSE06's electronic permittivity can be far off.", "The remaining notes are on the crystal's structure and ground state.", "The magnetic order is undecided, since the lowest states are too close to rank with confidence.", "The gap depends on the order: in r²SCAN and on the same k-points, another state, with opposed spins and no net moment, has a gap that is 0.08 eV wider.", "Without a U, the gap in r²SCAN of a compound with moments on an open d shell can be several times too narrow."]}, "run_times": {"this_property": ["HSE06 single point (23 atoms, 30 k-points, spin-polarised): 45 s on 16 vCPUs (AMD EPYC).", "HSE06 DFPT permittivity and Born charges with their ground state (23 atoms, 30 k-points, further k-points of its own for the field's response, spin-polarised): 6.8 min on 32 vCPUs (AMD EPYC).", "Together these used 3.9 vCPU-hours."]}}